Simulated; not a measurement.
{"formula": "SrP", "space_group": "P-62m", "property": "lattice thermal conductivity", "of": {"temperature_K": 600}, "method": {"name": "the phonons' Boltzmann equation with three-phonon, four-phonon and isotope scattering, and wave-like tunnelling between branches, on forces from r²SCAN+rVV10", "program": "The DFT code, phono3py 4.13 and FourPhonon 1.3, with our own scripts for the force constants", "known_error": "In our test of r²SCAN near 300 K on 44 crystals that are bonded in three dimensions, it lay typically 13% above single crystals' measured values and 50% above polycrystals', and one in ten was off by a factor of 2."}, "notes": ["The conductivity is a mean over directions, for the perfect lattice as it is at 0 K, whether or not that survives to this temperature.", "The force constants were fitted to the forces in 90 randomly displaced supercells, with Born charges found by perturbation theory with r²SCAN.", "The strongest bonds set the cubic forces' share, which says little of a loosely held atom.", "The carriers' medians are weighted by the heat that each mode carries, and that of the free path needn't be the product of the other two. These medians follow whichever modes still carry the heat, so more scattering can raise them.", "Branches are counted from the lowest at each wavevector.", "The phonons' mesh has 891 wavevectors, and a listed mode's share of the heat is that of all its equivalent wavevectors together. The modes nearest Γ also stand for the longer waves that the mesh misses, so their shares, and those of the lowest frequencies, depend on the mesh.", "Tunnelling between branches is in the conductivity, and is left out of the shares of the heat and of the medians.", "The grains' walls are taken to scatter every phonon. The values by axis within one grain have the bulk crystal's tunnelling.", "An element's sites are numbered in the order in which the structure lists them.", "Wavevectors q are in the reciprocal axes of the conventional cell."], "caution": "The crystal's structure or ground state is in some doubt; see the notes after the results.", "values": {"conductivity_W_per_m_K": 2.8, "conductivity_by_axis_W_per_m_K": {"a": 2.8, "b": 2.8, "c": 2.9}, "isotopically_pure_conductivity_W_per_m_K": 2.8, "conductivity_in_100_nm_grains_W_per_m_K": 2.0, "conductivity_by_axis_within_one_100_nm_grain_W_per_m_K": {"a": 2.0, "b": 2.0, "c": 2.1}, "frequency_below_which_heat_is_carried_in_100_nm_grains_cm-1": {"50%": 71, "90%": 143}, "percent_of_heat_by_the_lowest_three_branches_in_100_nm_grains": 63, "lattice_thermal_diffusivity_mm2_per_s": 1.9, "isochoric_heat_capacity_MJ_per_m3_K": 1.45, "heat_carriers": {"median_free_path_nm": 19, "median_speed_km_per_s": 2.7, "median_lifetime_ps": 6.3, "percent_of_heat_capacity_that_carries_half_the_heat": 1.3}, "frequency_below_which_heat_is_carried_cm-1": {"50%": 57, "90%": 130}, "percent_of_heat_by_frequency_cm-1": {"0 to 20": 6, "20 to 40": 29, "40 to 60": 18, "60 to 80": 16, "80 to 100": 13, "100 to 120": 5, "120 to 140": 4, "140 to 160": 3, "over 160": 5}, "percent_of_heat_by_branch": {"1": 28, "2": 14, "3": 30, "4": 4, "5": 3, "6": 3, "7 to 36": 18}, "modes_that_carry_the_most_heat": [{"branch": 3, "at": "q = (1/9, 0, 0)", "equivalent_wavevectors": 6, "frequency_cm-1": 26, "speed_km_per_s": 4.9, "lifetime_ps": 43, "percent_of_heat": 5.9}, {"branch": 1, "at": "q = (1/9, 0, 1/11)", "equivalent_wavevectors": 12, "frequency_cm-1": 21, "speed_km_per_s": 2.8, "lifetime_ps": 73, "percent_of_heat": 5.8}, {"branch": 3, "at": "q = (0, 0, 1/11)", "equivalent_wavevectors": 2, "frequency_cm-1": 25, "speed_km_per_s": 5.0, "lifetime_ps": 88, "percent_of_heat": 4.4}, {"branch": 1, "at": "q = (1/9, 0, 0)", "equivalent_wavevectors": 6, "frequency_cm-1": 15, "speed_km_per_s": 2.8, "lifetime_ps": 95, "percent_of_heat": 4.2}, {"branch": 3, "at": "q = (1/9, 0, 1/11)", "equivalent_wavevectors": 12, "frequency_cm-1": 37, "speed_km_per_s": 5.0, "lifetime_ps": 9.6, "percent_of_heat": 2.4}, {"branch": 2, "at": "q = (1/9, 0, 1/11)", "equivalent_wavevectors": 12, "frequency_cm-1": 21, "speed_km_per_s": 2.9, "lifetime_ps": 21, "percent_of_heat": 1.7}, {"branch": 3, "at": "q = (2/9, 1/9, 0)", "equivalent_wavevectors": 12, "frequency_cm-1": 68, "speed_km_per_s": 4.5, "lifetime_ps": 10, "percent_of_heat": 1.5}, {"branch": 3, "at": "q = (2/9, 1/9, 1/11)", "equivalent_wavevectors": 24, "frequency_cm-1": 72, "speed_km_per_s": 4.3, "lifetime_ps": 5.4, "percent_of_heat": 1.5}], "heat_capacity_weighted_anharmonic_linewidth_percent_of_frequency": 3.3, "cubic_forces_at_classical_thermal_displacements_percent_of_harmonic": 29, "four_phonon_percent_of_heat_carrying_phonons_scattering": 9, "tunnelling_percent_of_conductivity": 8}, "structure": {"cell": {"a": 8.045, "c": 6.025}, "sites": [["Sr", "3f", 0.3049, 0, 0], ["Sr", "3g", 0.6399, 0, 0.5], ["P", "2e", 0, 0, 0.3133], ["P", "4h", "1/3", "2/3", 0.1919]], "relaxed_in": "r²SCAN+rVV10", "starting_structure": "a measured one from the Crystallography Open Database"}, "ground_state": {"method": "r²SCAN+rVV10", "program": "dft", "energy_above_hull_meV_per_atom": 0, "magnetic_order": "none"}, "notes_on_the_results": {"notes": ["The conductivity would be 10% higher without four-phonon scattering, and unchanged in the relaxation-time approximation.", "Our own correction for the longest sound waves, which phono3py's mesh samples poorly, gives 10% of the conductivity.", "Tunnelling isn't calculated again for the mean values without four-phonon scattering, with one isotope of each element and in grains, but is held at 0.21 W/(m K).", "By the fitted force constants, the lowest optical mode at Γ is 107 cm⁻¹, moving the atoms mostly perpendicular to c, with 99% of its kinetic energy on Sr (65% on Sr2 and 34% on Sr1); and the lowest mode of the waves that double the cell, at M, is 66 cm⁻¹, moving the atoms mostly perpendicular to c, with 77% of its kinetic energy on Sr (42% on Sr2 and 36% on Sr1) and 23% on P (21% on P2).", "A separate calculation of its harmonic spectrum, by frozen waves, found no imaginary mode at its own wavevectors.", "The remaining notes are on the crystal's structure and ground state.", "At its size, the gap in r²SCAN+rVV10 is typically 20 to 40% too narrow, by our tests, and can be under half the real one."]}, "run_times": {"this_property": ["Drawing of randomly displaced supercells: 1 s on 4 vCPUs (Intel Xeon).", "r²SCAN+rVV10 single point, 94 runs: from 7 s (48 atoms, 4 k-points) to 33 s (60 atoms, 4 k-points) on 16 vCPUs, summing to 23 min.", "r²SCAN DFPT permittivity and Born charges with their ground state (12 atoms, 80 k-points, further k-points of its own for the field's response): 42 s on 16 vCPUs (AMD EPYC).", "phono3py and FourPhonon, phonon Boltzmann transport with three-phonon scattering and randomly sampled four-phonon processes, after a fit of force constants to given forces (12 atoms, 891 three-phonon q-points): 4.5 min on 16 vCPUs (AMD EPYC).", "Together these used 7.4 vCPU-hours."]}}